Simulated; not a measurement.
{"material": "amorphous Ge₃₅Te₅₀Se₁₅", "nominal_atomic_percent": {"Ge": 35.0, "Se": 15.0, "Te": 50.0}, "how_its_cells_were_made": "A learned potential (a NEP) cooled 6 melts of about 100 atoms (starting temperature 1200 K) at 0.7 K/ps, under 0.3 GPa, and another, PET-MAD, annealed them. VASP, in r²SCAN+rVV10 without spin, then relaxed each glass's atoms and volume at 0 K. The melts were cooled under a load, which was chosen to bring six trial glasses near their measured densities. So fast a quench leaves more disorder than a real glass has, and the composition may really crystallise or unmix.", "cell": "Number 1 of 6. One cell's values scatter about the glass's.", "atoms_in_the_cell": {"Ge": 35, "Se": 15, "Te": 50}, "structure": {"method": "A learned potential's quench, last relaxed in r²SCAN+rVV10 by our DFT code.", "cubic_cell_side_angstrom": 14.797, "positions_angstrom": {"Ge": [[6.95, 13.5, 4.52], [13.04, 2.65, 6.03], [12.93, 2.41, 0.13], [2.05, 3.1, 9.86], [4.41, 9.9, 13.46], [0.08, 3.82, 8.47], [1.19, 0.95, 13.51], [3.69, 13.16, 12.66], [5.54, 2.35, 8.02], [4.55, 5.93, 1.98], [9.13, 11.15, 13.68], [12.02, 10.88, 9.2], [10.25, 4.87, 12.91], [7.92, 12.76, 1.58], [2.24, 10.81, 5.5], [14.0, 11.77, 3.32], [13.76, 8.64, 2.34], [8.7, 2.22, 10.09], [11.88, 4.45, 2.79], [9.06, 9.77, 11.58], [3.72, 14.59, 1.27], [11.89, 6.61, 6.08], [3.63, 14.59, 5.91], [2.94, 7.61, 3.88], [7.74, 6.3, 4.08], [1.45, 7.28, 9.25], [8.41, 4.75, 0.92], [8.57, 8.12, 6.73], [0.54, 0.93, 3.02], [4.99, 8.88, 7.27], [11.19, 14.41, 8.16], [13.41, 3.14, 11.55], [10.63, 13.16, 13.59], [11.75, 9.29, 14.18], [2.57, 0.72, 9.54]], "Se": [[12.71, 4.47, 13.63], [12.93, 13.04, 9.27], [12.14, 10.31, 2.89], [13.36, 7.75, 0.19], [9.65, 9.38, 0.45], [2.75, 7.44, 1.49], [10.41, 5.93, 1.48], [7.78, 3.18, 8.08], [0.18, 2.74, 1.2], [7.67, 11.44, 3.59], [6.97, 11.88, 14.39], [0.25, 3.95, 6.07], [3.87, 5.41, 4.21], [6.84, 6.46, 6.28], [9.71, 11.13, 9.71]], "Te": [[10.95, 2.04, 1.81], [4.8, 2.11, 5.47], [13.15, 0.72, 12.95], [10.87, 4.12, 5.41], [1.54, 3.43, 12.39], [4.27, 4.37, 9.25], [11.05, 8.0, 11.94], [1.11, 10.17, 2.51], [2.69, 13.12, 4.0], [2.63, 6.17, 7.18], [7.01, 2.81, 12.0], [7.04, 6.39, 14.09], [3.51, 11.25, 7.95], [3.38, 2.34, 2.26], [1.47, 0.05, 7.28], [5.14, 0.34, 9.69], [10.32, 12.9, 6.12], [0.87, 9.81, 8.74], [10.42, 7.42, 8.34], [0.9, 7.96, 5.57], [12.98, 0.76, 4.33], [5.18, 11.53, 11.32], [5.65, 13.19, 6.87], [7.29, 10.33, 7.11], [6.57, 7.66, 2.13], [8.89, 0.3, 5.24], [4.58, 9.5, 4.61], [10.43, 13.36, 1.5], [6.87, 8.58, 10.91], [13.14, 1.79, 8.52], [14.03, 6.37, 3.64], [13.48, 9.27, 10.69], [1.45, 13.96, 11.31], [9.11, 2.58, 14.29], [4.64, 0.57, 13.66], [13.9, 6.07, 9.46], [1.98, 9.1, 12.73], [9.91, 7.82, 4.42], [2.7, 11.79, 14.61], [9.15, 14.47, 10.0], [10.76, 3.83, 10.46], [4.72, 3.92, 0.34], [12.24, 9.99, 6.71], [7.5, 3.86, 3.25], [3.02, 6.98, 11.26], [12.79, 11.57, 13.62], [14.14, 13.73, 1.59], [6.36, 0.03, 2.27], [14.13, 12.07, 5.93], [7.29, 5.68, 11.32]]}}, "density": {"method": "The volume that VASP's r²SCAN+rVV10 gave after the learned potential's quench.", "known_error": "It was about 4% under the measured density in 32 chalcogenide glasses and films.", "g_per_cm3": 5.18}, "thermal_conductivity": {"method": "Calculated by the harmonic theory of Allen and Feldman, in r²SCAN+rVV10 without spin, by our plane-wave PAW DFT code. That relaxed the cell's atoms again at its volume, to 0.003 eV/Å, and found its force constants by perturbation theory, at 300 eV and Γ. They were interpolated to 4×4×4 wavevectors. The long-ranged forces of the Born charges are left out in this cell, where the filled and empty levels at that k-point, which may be a defect's, lie within 0.5 eV, and the levels there are smeared by 0.05 eV. A mode's diffusivity sums its couplings to the others by the heat flux, and we gave that sum's delta function a Gaussian's standard deviation of 0.31 meV, which is four spacings of the lower half of the modes. The modes have Bose–Einstein statistics, and the structure is frozen at every temperature. Anharmonicity, the long free paths of sound waves, any electrons' heat and a film's interfaces are left out.", "known_error": "It usually reads low, and it failed its check on changes. For about 35 chalcogenide glasses and films at room temperature, it gave a median of about 0.75 of the measured value, and 0.6 to 1.15 for eight in ten. Most bulk selenides read about 0.7, as did Ge₂Sb₂Te₅, the best-measured film, while one laboratory's films and two Te-rich glasses mostly read high. It followed the changes among bulk Ge–Ga–Se glasses, but among like tellurides it did worse than assuming none. Other temperatures are unchecked, and many such glasses soften or crystallise below 600 K.", "at_300_k_w_per_m_k": 0.145, "along_x_y_and_z_at_300_k_w_per_m_k": [0.143, 0.145, 0.147], "by_temperature_w_per_m_k": {"100 K": 0.136, "150 K": 0.141, "200 K": 0.143, "250 K": 0.144, "300 K": 0.145, "400 K": 0.146, "500 K": 0.146, "600 K": 0.146}}, "run_times": ["r²SCAN+rVV10 relaxation, perturbation theory and Allen–Feldman sums in our DFT code (100 atoms): 2,680 s on 16 vCPUs (AMD EPYC)."]}